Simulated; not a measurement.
{"formula": "Au3SnSb", "space_group": "P2_1/m", "property": "orbital make-up of the electronic states", "method": {"name": "r²SCAN+rVV10, with Löwdin's projections of the states", "program": "our DFT code", "known_error": "In our tests on 61 crystals, our DFT code and VASP agreed within 0.05 eV on a centre and 1 point on a share nine times in ten, but another choice of orbitals often changes a share by 10 to 60% of itself, and typically moves a centre by 0.1 eV, or by 0.3 for an early metal's d and 0.7 for a metal's p."}, "notes": ["Our DFT code projects the states on free atoms' orbitals, made orthogonal by Löwdin's method, and our own script averages over energy, so counts and shares are approximate.", "A shell's centre is the mean energy of the middle 80% of its filled states, over all its element's atoms, and its marks are the means around their 10% and 90% points. Its count includes its share of the bonds, so a formally empty shell has one too.", "Energies are from the Fermi level, and states are counted down to −12 eV, or −17 for Sn 5s, Sn 5p, Sb 5s and Sb 5p. A shell may have gaps between its marks, so its centre is a mean and needn't be a level. Weight in a distant band can pull a mark far out, and the centre too.", "Densities of states are of both spins, and are converged to about 5%, except beside narrow peaks and in dips. Those at the Fermi level are averaged over about 0.1 eV, so beside a steep edge they take in its tail.", "The rest of the states lies in shells that aren't named, such as most elements' outer s, or in no orbital, as between the atoms. Most metals' empty p shells aren't projected on, so their neighbours' counts and shares take in part of that weight.", "These states are calculated without spin–orbit coupling, which would split Au 5d, Sb 5p and Sn 5p."], "structure": {"cell": {"a": 4.827, "b": 7.226, "c": 7.088, "beta": 104.93}, "sites": [["Au", "2e", 0.1083, 0.25, 0.4586], ["Au", "4f", 0.2656, 0.0553, 0.1513], ["Sn", "2e", 0.724, 0.25, 0.0844], ["Sb", "2e", 0.6772, 0.25, 0.6263]], "relaxed_in": "r²SCAN+rVV10", "starting_structure": "a calculated one from the Alexandria database"}, "values": {"filled_shells": {"Au 5d": {"electrons_per_atom": 9.7, "centre_eV": -4.65, "lower_mark_eV": -6.1, "upper_mark_eV": -3.1}, "Sn 5s": {"electrons_per_atom": 1.6, "centre_eV": -7.43, "lower_mark_eV": -10.2, "upper_mark_eV": -1.6}, "Sn 5p": {"electrons_per_atom": 2.7, "centre_eV": -3.81, "lower_mark_eV": -7.1, "upper_mark_eV": -0.6}, "Sb 5s": {"electrons_per_atom": 1.8, "centre_eV": -9.44, "lower_mark_eV": -10.9, "upper_mark_eV": -3.0}, "Sb 5p": {"electrons_per_atom": 3.5, "centre_eV": -3.21, "lower_mark_eV": -6.3, "upper_mark_eV": -0.6}}, "states_at_the_fermi_level_per_eV_per_atom": 0.28, "mean_states_per_eV_per_atom_in_ranges_from_the_fermi_level": {"−1.5 to 0 eV": 0.41, "−0.3 to 0 eV": 0.3, "0 to 0.3 eV": 0.26, "0 to 1.5 eV": 0.29}, "shares_at_the_fermi_level_percent": {"Sn 5p": 31, "Sb 5p": 28, "Au 5d": 18, "Sn 5s": 5, "Sb 5s": 2, "the rest": 17}, "states_at_the_fermi_level_per_eV_per_atom_of_its_element": {"Au 5d": 0.085, "Sn 5s": 0.065, "Sn 5p": 0.44, "Sb 5s": 0.027, "Sb 5p": 0.39}}, "ground_state": {"method": "r²SCAN+rVV10", "program": "our DFT code", "energy_above_hull_meV_per_atom": 83, "magnetic_order": "none"}, "notes_on_the_results": {"notes": ["Within 1.5 eV of the Fermi level the density of states, per eV and atom and averaged over about 0.1 eV, is highest (0.50) at −0.90 eV. Within 1.5 eV of the Fermi level it is lowest (0.22) at +1.20 eV."]}, "run_times": {"this_property": ["Our DFT code, r²SCAN+rVV10 single point with density of states (10 atoms, 200 k-points, 1,260-point k-mesh for the density of states): 30 s on 16 vCPUs (AMD EPYC)."]}}